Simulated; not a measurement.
{"property": "capture of carriers at a defect's level", "host": "4H-SiC", "formula": "SiC", "space_group": "P6_3mc", "defect": "vanadium (V, which isn't a vacancy) on a site of Si next to a vacancy of C", "symbol": "V_Si–v_C", "level": "(+1/0)", "lies_on": "the hexagonal site of C and the hexagonal site of Si", "series": ["Capture at the levels of V_Si–v_C in 4H-SiC", "Capture at the (+1/0) level of V_Si in 4H-SiC, alone and with a neighbouring defect", "Capture at the (+1/0) level of v_C in 4H-SiC, alone and with a neighbouring defect"], "method": "Every value is calculated by DFT, and not measured, in our plane-wave PAW DFT code. Each is under its method's name: the screened hybrid HSE06; DD-r²SCAN, which is r²SCAN with a share of 1/ε∞ = 0.151 of unscreened exact exchange; the middle-range hybrid HISS; or plain r²SCAN, whose gap is too narrow. The cell has 160 sites, on r²SCAN's lattice, with a shifted 2×2×2 k-mesh and smooth cutoffs centred on 390 eV (HSE06, DD-r²SCAN, HISS and r²SCAN). Each charge's start came from a search of many sites, shapes and spins in r²SCAN and HSE06, on an earlier build. HSE06 relaxed those starts. To find two states that a downhill path joins, one charge's structure is then given the other charge and relaxed. Each method relaxed both states at those spins, and followed each along the line through the minima, with closed shells kept unpolarised. Lower electronic states were searched for at both minima's structures, and not at the other points. The points take a looser SCF tolerance than the default, which moved a test's energy by under 0.2 meV. Where the carrier leaves its orbital on the defect, the difference of the two curves is extended as a straight line. Levels have Kumagai and Oba's correction (Phys. Rev. B 89, 195205), and count from that method's own band edges. The ions beyond the cell are added, as a second vibration that a point charge displaces, to the relaxation energies, Huang–Rhys factors, light, barriers and cross-sections. Cross-sections follow Alkauskas, Yan and Van de Walle (Phys. Rev. B 90, 075202), on each method's anharmonic curves. All take HSE06's electron–phonon coupling with the bands within 26 meV of the edge, uncorrected for the cell's charge, and a point charge's Sommerfeld factor at HSE06's harmonic mean mass. That analysis is by our own code. There is no spin–orbit coupling, dispersion term, vibrational entropy or narrowing of the gap by vibrations.", "lab_check": {"result": "This kind missed most of the marks that were set before it was compared with measurements. Only its levels passed. The figures are HSE06's, mostly for Si, Ge and GaN, and no gate oxide or silicon nitride was checked.", "levels": "Passed in HSE06 and DD-r²SCAN, and missed in the other two. 55 of 57 were found, and missed by 0.13 eV on average (10% of the gap), and by up to 0.67. DD-r²SCAN's missed by 0.13, HISS's by 0.18 and r²SCAN's by 0.28. Differences within a host missed by 0.14 eV, which is 90% of their mean size, though those over 0.2 eV had the right sign in 93% of pairs. The only three in oxides (Ga₂O₃ and ZnO) were all about 0.4 eV too shallow (34 to 71% of their depth). HSE06's gaps of GaN and AlN are 8% too narrow, and the other hybrids' 5 to 16% too wide. Oxides' gaps may be further off.", "relaxation_energies": "Missed. 20 were too large by 0.17 eV on average (53% of the measured mean), as an offset and not a factor, and the other hybrids' were larger still. In GaN about 0.07 eV of that comes from how the measured ones are defined. Changes within a host were good to 28%, and those over 0.1 eV had the right sign in 96% of pairs. Ten phonon energies were 37% too low, largely as they leave out the ions beyond the cell.", "light": "Missed. All 16 energies were too low, by 0.45 eV on average (17%; DD-r²SCAN's missed by 12% and HISS's by 11%) and by up to 1.3 in ZnO, though changes over 0.2 eV within a host all had the right sign. Ten widths in GaN were within 11% on average, but their order was unreliable.", "cross_sections": "Missed badly. 30 of 44 got a value. The 16 that release under three times their relaxation energy were off by a median factor of 10, and by up to 10⁵. The other 14 were off by a median factor of about 6,000, and by up to 10¹⁰ or more, nearly all too low, as were all 7 at attractive centres.", "barriers": "Missed. The cross-sections' own had a value for only 11, which missed by 0.02 eV on average, or as much as their size. Of the 16 classical barriers on the curves, 8 were under 0.1 eV, and the rest were 0.12 to 2.3 eV. So a high barrier or a small cross-section here doesn't show that the real capture is slow."}, "known_error": "A random sample, of 69 levels of 25 defects, was repeated in HSE06 in a cell about twice as large, at one k-point. In gaps over 2 eV the levels moved by 0.3% of the gap on average, the relaxation energies by 1.5% of their mean and the barriers by 5% of theirs. In narrower gaps those were 1.3%, 7% and 27%, the last mostly in a few cases. Cross-sections typically moved under twofold, but at worst by over 10⁵ (in Ge). By the later, fuller set of those repeats, about one in nine distances between the minima, and one in seven Huang–Rhys factors, moved by 10% or more. Searching 26 crossings in all coordinates changed their barriers by about 20% of their mean, and lowered 5 by over 0.1 eV. In a small cell, VASP's HSE06 repeated 172 sums of the two relaxation energies to 0.3% of their mean in the wider gaps, and to 0.5% in the narrower. In one more it ended in another electronic state, and was 55% higher. A barrier that rests on an extended curve is rough. Searching 61 defects again, with three times the random moves, found a lower state at 7 of their 183 stable charges (4%).", "definitions": "Q is the mass-weighted distance along the straight line from the higher charge's minimum (x = 0) to the lower's (x = 1). A charge's relaxation energy is its energy at the other's structure above its own minimum. Its phonon energy is from the cell's curvature along Q about that minimum, and its Huang–Rhys factor counts the phonons in its relaxation. A barrier on the curves is the least classical energy at which the two states meet, with the carrier at its band's edge. Tunnelling or a crossing off the line can make a real activation energy far lower, and a repulsive centre's field adds to it. Marcus's is (released − λ)²/4λ, for the mean relaxation energy λ, where the two are within twofold. A capture is inverted if it releases more than the final charge's relaxation energy. Light's energies are vertical ones, between the level and that band's edge. They're given where they lie in the gap and both charges keep the carrier on the defect, and don't show that it glows. A width is at half height, for a Gaussian. It takes one vibration along the line for all those in the cell, and so is narrower than they would give wherever soft and stiff ones both take part. A cross-section is for direct capture by many phonons alone, into one final structure, and is the coefficient over √(3kT/m), with the density-of-states mass. It leaves out capture through excited or hydrogen-like states, other vibrations, Auger capture and light, so a real one can be far larger. The carrier is taken to be in its band, though many oxides trap holes by themselves. A host's atom between the sites, with an empty site beside it, has sometimes just swung aside by about 1 Å, with its bonds whole. A small v is a vacancy.", "notes_with_values_in_HSE06_unless_they_name_another_method": ["Some of these results are doubtful; see the notes after them."], "band_gap_eV": {"HSE06": 3.14, "DD-r²SCAN": 3.5, "HISS": 3.68, "r²SCAN": 2.61}, "level_above_valence_band_eV": {"HSE06": 1.48, "DD-r²SCAN": 1.62, "HISS": 1.86, "r²SCAN": 1.06}, "distance_between_the_minima_u½Å": {"HSE06": 1.52, "DD-r²SCAN": 1.43, "HISS": 1.58, "r²SCAN": 1.35}, "longest_move_of_an_atom_Å": {"HSE06": 0.12, "DD-r²SCAN": 0.11, "HISS": 0.14, "r²SCAN": 0.12}, "part_of_each_relaxation_energy_from_ions_beyond_the_cell_eV": 0.09, "states": [{"charge": 1, "net_spin_μB": 2, "structure_in_HSE06": "One V lies on a 4-fold site of Si, with 3 C at 2.01 Å. A 4-fold site of C is empty, 1.64 Å from the V.", "relaxation_energy_eV": {"HSE06": 0.52, "DD-r²SCAN": 0.5, "HISS": 0.57, "r²SCAN": 0.46}, "phonon_energy_meV": {"HSE06": 39, "DD-r²SCAN": 41, "HISS": 40, "r²SCAN": 41}, "Huang_Rhys_factor": {"HSE06": 12.0, "DD-r²SCAN": 11.0, "HISS": 13.0, "r²SCAN": 9.9}}, {"charge": 0, "net_spin_μB": 1, "structure_in_HSE06": "One V lies 0.37 Å from a 4-fold site of Si, with 3 C at 2.04 to 2.05 Å. A 4-fold site of C is empty, 1.52 Å from the V.", "relaxation_energy_eV": {"HSE06": 0.51, "DD-r²SCAN": 0.5, "HISS": 0.56, "r²SCAN": 0.46}, "phonon_energy_meV": {"HSE06": 40, "DD-r²SCAN": 42, "HISS": 41, "r²SCAN": 43}, "Huang_Rhys_factor": {"HSE06": 11.0, "DD-r²SCAN": 10.0, "HISS": 12.0, "r²SCAN": 9.4}}], "electron_capture": {"reaction": "V_Si–v_C(+1) + e⁻ → V_Si–v_C(0)", "centre": "attractive", "energy_released_eV": {"HSE06": 1.66, "DD-r²SCAN": 1.88, "HISS": 1.83, "r²SCAN": 1.55}, "barrier_rests_on_an_extended_curve_in": "HSE06, DD-r²SCAN, HISS and r²SCAN", "Marcus's_barrier_eV": {"HSE06": 0.63, "DD-r²SCAN": 0.96, "HISS": 0.7, "r²SCAN": 0.64}, "emitted_light_eV": {"HSE06": 1.15, "DD-r²SCAN": 1.38, "HISS": 1.26, "r²SCAN": 1.09}, "its_width_at_0_K_eV": {"HISS": 0.37, "r²SCAN": 0.37}, "absorbed_light_that_frees_the_carrier_eV": {"HSE06": 2.18, "DD-r²SCAN": 2.38, "HISS": 2.4, "r²SCAN": 2.02}, "doubts_on_the_cross_section": "In HSE06 the capture releases over three times its relaxation energy, where one vibration gives far too little, and other routes usually take over. An attractive centre often captures much faster through its hydrogen-like states.", "direct_multiphonon_cross_section_at_300_K_cm²": {"HSE06": 4.8e-20, "DD-r²SCAN": 6.7e-22, "HISS": 2.6e-21, "r²SCAN": 5.1e-20}, "its_range_among_the_hybrids_in_decades": 1.9, "in_HSE06": {"coupling_eV_per_u½Å": 0.0086, "coupling_taken_at": "V_Si–v_C(0)", "Sommerfeld_factor_at_300_K": 9.5, "coefficient_at_300_K_cm³_per_s": 9.4e-13, "cross_section_cm²": {"150 K": 2.4e-20, "450 K": 1.5e-19}, "its_activation_energy_near_300_K_eV": 0.06}}, "hole_capture": {"reaction": "V_Si–v_C(0) + h⁺ → V_Si–v_C(+1)", "centre": "neutral", "energy_released_eV": {"HSE06": 1.48, "DD-r²SCAN": 1.62, "HISS": 1.86, "r²SCAN": 1.06}, "Marcus's_barrier_eV": {"HSE06": 0.45, "DD-r²SCAN": 0.63, "HISS": 0.74, "r²SCAN": 0.19}, "emitted_light_eV": {"HSE06": 0.96, "DD-r²SCAN": 1.12, "HISS": 1.29, "r²SCAN": 0.59}, "its_width_at_0_K_eV": {"HSE06": 0.39, "DD-r²SCAN": 0.39, "HISS": 0.41, "r²SCAN": 0.38}, "absorbed_light_that_frees_the_carrier_eV": {"HSE06": 1.99, "DD-r²SCAN": 2.12, "HISS": 2.42, "r²SCAN": 1.52}, "direct_multiphonon_cross_section_at_300_K_cm²": {"HSE06": 6.7e-19, "DD-r²SCAN": 5e-20, "HISS": 5.6e-21, "r²SCAN": 3.5e-17}, "its_range_among_the_hybrids_in_decades": 2.1, "in_HSE06": {"coupling_eV_per_u½Å": 0.044, "coupling_taken_at": "V_Si–v_C(0)", "Sommerfeld_factor_at_300_K": 1.0, "coefficient_at_300_K_cm³_per_s": 6.1e-12, "cross_section_cm²": {"150 K": 2.8e-19, "450 K": 1.9e-18}, "its_activation_energy_near_300_K_eV": 0.06}}, "agreement_between_methods": {"the_level_lies": {"in the gap's lower half": "HSE06, DD-r²SCAN and r²SCAN", "in the gap's upper half": "HISS"}, "the_lower_barrier_on_the_curves_is": {"the hole's": "HSE06, DD-r²SCAN, HISS and r²SCAN"}, "the_electron's_capture_is": {"inverted": "HSE06, DD-r²SCAN, HISS and r²SCAN"}, "the_hole's_capture_is": {"inverted": "HSE06, DD-r²SCAN, HISS and r²SCAN"}, "range_of_λ_among_the_hybrids_as_percent_of_its_mean": 13}, "atoms_in_HSE06": {"orbital_that_takes_the_carrier": "By Löwdin's projections at x = 0.5 and one k-point, which can make like atoms differ, it has 27% on Si1 (mostly p), 24% on V1 (mostly d), 8% on Si3 (mostly p) and 7% on Si2 (mostly p), and 6% on the half of the atoms that is furthest from the defect.", "bonds_and_near_distances_that_change_most_Å_from_+1_to_0": ["V1–Si1 2.948 → 2.725", "Si2–Si3 3.217 → 3.043", "Si3–V1 2.949 → 2.789", "C4–Si1 1.858 → 1.926", "Si5–C6 1.910 → 1.869", "C5–Si4 1.909 → 1.870", "C7–Si3 1.859 → 1.898", "Si2–C8 1.859 → 1.896", "C1–V1 2.013 → 2.049"], "shortest_distances_between_a_vacancy's_neighbours_Å": ["V–Si 2.95 → 2.72 (3.08 in the perfect crystal)", "Si–V 2.95 → 2.79 (3.08 in the perfect crystal)", "Si–V 2.95 → 2.79 (3.08 in the perfect crystal)", "Si–Si 3.22 → 3.04 (3.08 in the perfect crystal)", "Si–Si 3.22 → 3.15 (3.08 in the perfect crystal)", "Si–Si 3.22 → 3.15 (3.08 in the perfect crystal)"], "columns": "atom | place at x = 0, in Å from the defect's middle | move to x = 1, in Å | moments at x = 0 and 1, in μB | Bader charges likewise", "nearest_atoms": ["V1 | 0.00 0.00 -0.82 | 0.02 0.01 0.12 | 1.64 1.20 | 1.42 1.38", "Si1 | 1.61 0.93 1.47 | -0.04 -0.02 -0.12 | 0.05 -0.14 | 2.25 1.97", "Si2 | -1.61 0.93 1.47 | 0.03 -0.09 -0.04 | 0.05 0.01 | 2.25 2.14", "Si3 | 0.00 -1.86 1.47 | -0.06 0.07 -0.05 | 0.05 0.00 | 2.25 2.13", "C1 | -1.57 0.91 -1.69 | 0.01 -0.01 0.03 | -0.01 0.00 | -2.58 -2.60", "C2 | 0.00 -1.81 -1.69 | 0.00 0.01 0.03 | -0.01 0.00 | -2.58 -2.60", "C3 | 1.57 0.91 -1.69 | 0.01 0.00 0.03 | -0.01 -0.01 | -2.58 -2.59", "C4 | 1.53 0.88 3.33 | 0.00 0.00 -0.05 | 0.00 -0.01 | -2.84 -2.83", "C5 | 3.07 -0.01 0.81 | 0.05 0.01 0.00 | 0.02 -0.02 | -2.83 -2.85", "C6 | 1.52 2.67 0.81 | 0.03 0.04 0.00 | 0.02 -0.02 | -2.83 -2.85", "C7 | 1.55 -2.65 0.81 | -0.02 0.02 0.00 | 0.02 0.02 | -2.82 -2.81", "C8 | -1.52 2.67 0.81 | 0.01 -0.03 0.00 | 0.02 0.02 | -2.82 -2.81", "Si4 | 4.63 0.89 1.45 | 0.01 0.00 -0.01 | 0.01 -0.01 | 2.85 2.87", "Si5 | 3.09 3.56 1.45 | 0.00 0.01 0.00 | 0.01 -0.01 | 2.85 2.87"]}, "curves_in_HSE06": {"columns": "x | Q in u½Å | the cell's energy in eV above its own minimum, of V_Si–v_C(+1) | of V_Si–v_C(0). Brackets mark a point that the curve leaves out, as one charge's electrons are changing their state there or before it, and a dash one that wasn't obtained.", "points": ["-2.50 | -3.80 | 2.595 | –", "-1.83 | -2.78 | 1.397 | –", "-1.19 | -1.81 | 0.598 | –", "-0.57 | -0.87 | 0.139 | (0.822)", "0.00 | 0.00 | 0.000 | (0.425)", "0.25 | 0.38 | 0.027 | 0.244", "0.50 | 0.76 | 0.107 | 0.110", "0.75 | 1.14 | 0.242 | 0.028", "1.00 | 1.52 | 0.432 | 0.000", "1.56 | 2.37 | 1.077 | 0.150", "2.12 | 3.21 | 2.017 | 0.625", "2.63 | 3.99 | (3.128) | 1.427", "3.14 | 4.77 | – | 2.625"]}, "host_crystal": {"primitive_cell_Å": ["3.0779 0.0000 0.0000", "-1.5390 2.6655 0.0000", "0.0000 0.0000 10.0772"], "supercell_matrix": [[0, 4, 0], [2, -1, -1], [-5, -2, 0]], "nearest_image_Å": 12.3, "means_over_directions_in_r²SCAN": {"optical_permittivity": 6.64, "static_permittivity": 10.0, "mean_longitudinal_optical_phonon_meV": 121}, "masses_of_one_band_and_valley_in_HSE06": {"electron": {"density_of_states": 0.35, "harmonic_mean": 0.34}, "hole": {"density_of_states": 1.6, "harmonic_mean": 0.68}}}, "notes_on_the_results": {"notes_with_values_in_HSE06_unless_they_name_another_method": ["In the search for starts V_Si–v_C(0) had another spin within 0.1 eV, so its spin is undecided.", "In HSE06 and DD-r²SCAN the carrier changes its orbital on the defect between the minima. The curves keep to one orbital, so barriers beyond that change are less sure."]}, "run_times": ["HSE06 relaxation and search for lower electronic states in our DFT code, 3 runs (159 atoms): 27 to 42 s each on one H100.", "HSE06 in our DFT code: both charges' relaxations, the points of both curves, and the searches for lower electronic states (159 atoms): 308 s on one H100.", "HSE06 relaxation of the perfect supercell, and band edges in the primitive cell, in our DFT code (160 atoms): 12 s on one H200.", "HSE06 electron–phonon couplings with the band edges in our DFT code (159 atoms): 82 s on one H100.", "DD-r²SCAN in our DFT code: both charges' relaxations, the points of both curves, and the searches for lower electronic states (159 atoms): 327 s on one H100.", "DD-r²SCAN relaxation of the perfect supercell, and band edges in the primitive cell, in our DFT code (160 atoms): 15 s on one H100.", "HISS in our DFT code: both charges' relaxations, the points of both curves, and the searches for lower electronic states (159 atoms): 397 s on one H100.", "HISS relaxation of the perfect supercell, and band edges in the primitive cell, in our DFT code (160 atoms): 33 s on one H200.", "r²SCAN in our DFT code: both charges' relaxations, the points of both curves, and the searches for lower electronic states (159 atoms): 1,373 s on 32 vCPUs (AMD EPYC 9755).", "r²SCAN relaxation of the perfect supercell, and band edges in the primitive cell, in our DFT code (160 atoms): 17 s on 32 vCPUs (AMD EPYC)."]}